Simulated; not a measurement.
{"formula": "RhPd4Pt3", "space_group": "Pmm2", "property": "magnetic ordering temperature, exchange couplings and magnons", "method": {"name": "r²SCAN linear response, with a classical Monte Carlo", "program": "The DFT code and UppASD 6.0.2"}, "notes": ["The spins are turned slightly, with all the electrons free to relax, and the energy is mapped on E = −Σ J e·e over pairs of unit vectors, so a positive J favours parallel spins.", "The Curie–Weiss temperature is much rougher than an ordering temperature, and can have the wrong sign where couplings compete.", "A coupling's neighbours are the number of such pairs that an atom of its first site has, on average.", "An element's sites are numbered as they come in the structure.", "The values leave out spin–orbit coupling.", "The remaining notes are on the crystal's structure and ground state.", "The magnetic orders were compared without spin–orbit coupling, which is strong on Rh, and can change which is lowest.", "r²SCAN can give a metal moments that are too large, or that the real one lacks, and can choose the wrong order."], "caution": "Some of these results are doubtful; see the notes after them.", "structure": {"cell": {"a": 2.749, "b": 3.949, "c": 11.026}, "sites": [["Rh", "1a", 0, 0, 0], ["Pd", "1a", 0, 0, 0.249], ["Pd", "1a", 0, 0, 0.5011], ["Pd", "1d", 0.5, 0.5, 0.6262], ["Pd", "1d", 0.5, 0.5, 0.8779], ["Pt", "1a", 0, 0, 0.753], ["Pt", "1d", 0.5, 0.5, 0.1232], ["Pt", "1d", 0.5, 0.5, 0.3751]], "relaxed_in": "r²SCAN", "starting_structure": "a calculated one from the Alexandria database"}, "values": {"curie_temperature_K": 463, "mean_field_temperature_K": 779, "curie_weiss_temperature_K": 652, "model_keeps_the_order": true, "magnon_bandwidth_meV": 981, "mean_spins_with_what_they_induce_μB": {"Rh": 1.24, "Pd1": 0.36, "Pd2": 0.35, "Pd3": 0.36, "Pd4": 0.43, "Pt1": 0.4, "Pt2": 0.49, "Pt3": 0.4}, "chief_couplings": [{"pair": "Pd4–Pt2", "distance_Å": 2.7, "neighbours": 1, "J_meV": 12.7}, {"pair": "Rh–Pt1", "distance_Å": 2.72, "neighbours": 1, "J_meV": 28.2}, {"pair": "Rh–Pd1", "distance_Å": 2.75, "neighbours": 1, "J_meV": 13.8}, {"pair": "Rh–Rh", "distance_Å": 2.75, "neighbours": 2, "J_meV": 30.4}, {"pair": "Pd1–Pd1", "distance_Å": 2.75, "neighbours": 2, "J_meV": 3.6}, {"pair": "Pd2–Pd2", "distance_Å": 2.75, "neighbours": 2, "J_meV": 3.9}, {"pair": "Rh–Pd4", "distance_Å": 2.76, "neighbours": 4, "J_meV": 18.4}, {"pair": "Rh–Pt2", "distance_Å": 2.76, "neighbours": 4, "J_meV": 27.5}, {"pair": "Pd4–Pt1", "distance_Å": 2.77, "neighbours": 4, "J_meV": 8.9}, {"pair": "Pd2–Pd3", "distance_Å": 2.77, "neighbours": 4, "J_meV": 6.0}, {"pair": "Pd2–Pt3", "distance_Å": 2.78, "neighbours": 4, "J_meV": 9.7}, {"pair": "Pd1–Pt3", "distance_Å": 2.78, "neighbours": 4, "J_meV": 9.0}, {"pair": "Pd3–Pt1", "distance_Å": 2.78, "neighbours": 4, "J_meV": 9.2}, {"pair": "Pt2–Pt3", "distance_Å": 2.78, "neighbours": 1, "J_meV": 13.7}]}, "ground_state": {"method": "r²SCAN", "program": "dft", "energy_above_hull_meV_per_atom": 20, "magnetic_order": "ferromagnetic"}, "notes_on_the_results": {"notes": ["In this calculation it is a metal.", "All of one atom's couplings add up to: Rh +286, Pd1 +104, Pd2 +88.9, Pd3 +93.5, Pd4 +160, Pt1 +118, Pt2 +199, Pt3 +107 meV. The model fades them out between 12 and 24 Å, and each sum is of the faded ones, though the chief couplings are given whole. Couplings that aren't listed change these sums markedly.", "In the model this order is stable against every small turn, so no spiral, canting or other order lies lower.", "Near its ordering temperature its more weakly coupled spins have lost most of their order, which loosens the ties among the rest. So that temperature is from a second Monte Carlo, on a larger sample that is shaped for the stiffness left there. It is only an estimate, and may be the temperature at which the order spreads across one of that sample's layers. Pairs with the small moments of Pd1, Pd2, Pd3, Pd4, Pt1, Pt2 and Pt3 carry 94% of the couplings. Such moments change their size as they turn, which the model leaves out, so the temperatures are rough.", "The magnons are from linear spin-wave theory without anisotropy, and the stiffness D of ħω = Dq² is 496 meV Å², the geometric mean of three principal values that run from 350 to 620. That is an exchange stiffness A of 6.7 pJ/m. But the long waves depend too much on distant couplings for that to be given as a value. The higher magnons would be broadened by the electrons' spin flips.", "The response is on a k-mesh of 810 points, with a smearing of 0.1 eV.", "A metal's distant couplings converge slowly. In our test on 142 metals of up to 16 atoms, by the force theorem, a k-mesh 1.5 times as fine, with the couplings faded out by 36 Å, changed the mean-field temperature by a median 1%. It changed those stiffnesses and magnon speeds that we would give as values by a median 3%, and one in ten by over 14%, and it reversed the order's stability against small turns in 9 of the metals."]}, "run_times": {"this_property": ["r²SCAN single point (8 atoms, 140 k-points, spin-polarised, light settings): 21 s on 4 vCPUs (AMD EPYC).", "r²SCAN single point with exchange couplings (8 atoms, 810 k-points, spin-polarised): 15 min on 16 vCPUs (Intel Xeon).", "UppASD, classical Heisenberg Monte Carlo temperature scan with the model's ground state and spin waves (8 spins and 15,520 couplings per cell, supercells of some thousands of spins): 28 min on 4 vCPUs (AMD EPYC).", "UppASD, classical Heisenberg Monte Carlo temperature scan on a larger sample (a supercell of some tens of thousands of spins): 43 min on 16 vCPUs (AMD EPYC).", "Together these used 17 vCPU-hours."]}}